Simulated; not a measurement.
{"formula": "SrB2S4", "space_group": "P2_1/c", "property": "band gap under pressure", "method": {"name": "r²SCAN, from cells of slightly less and more volume with the shape and atoms relaxed, at 0 K", "program": "dft", "known_error": "In our tests of r²SCAN on nine mostly stiff crystals without moments, the gap's dE/d ln V was on average 1.0 eV from the measured one and its dE/dP 7 meV per GPa, though a soft crystal's error per GPa can be many times that."}, "notes": ["The remaining notes are on the crystal's structure and ground state.", "The gap in r²SCAN is typically 20 to 30% too narrow, by our tests."], "structure": {"cell": {"a": 6.512, "b": 14.204, "c": 6.12, "beta": 109.98}, "sites": [["Sr", "4e", 0.1889, 0.1032, 0.3043], ["B", "4e", 0.2709, 0.7278, 0.8202], ["B", "4e", 0.4657, 0.5839, 0.5689], ["S", "4e", 0.0857, 0.7389, 0.0062], ["S", "4e", 0.2673, 0.0075, 0.8563], ["S", "4e", 0.3708, 0.5998, 0.8301], ["S", "4e", 0.4724, 0.1957, 0.0609]], "relaxed_in": "r²SCAN", "starting_structure": "a measured one from the Crystallography Open Database"}, "values": {"gap_slope_with_pressure_meV_per_GPa": -31.0, "gap_slope_with_log_volume_eV": 1.51, "least_direct_gap_slope_with_log_volume_eV": 1.51, "hydrostatic_bulk_modulus_GPa": 48.5}, "ground_state": {"method": "r²SCAN", "program": "dft", "energy_above_hull_meV_per_atom": 0, "band_gap_eV": 3.12, "magnetic_order": "none"}, "notes_on_the_results": {"notes": ["With 2% less and more volume (steps of 0.02 in ln V), and the shape and atoms relaxed, the pressure changes by +1.02 and −0.92 GPa, which is a bulk modulus of 48.5 GPa. Each 1% of volume changes a by 0.35%, b by 0.22% and c by 0.29%, and the angles too.", "The r²SCAN gap changes by −30 meV when squeezed and by +30 meV when stretched, so dE/d ln V is 1.51 eV and dE/dP is −31.0 meV per GPa.", "The gap stays direct, so the least direct gap has nearly the same slope."]}, "run_times": {"this_property": ["r²SCAN relaxation in a fixed cell, 9 runs (28 atoms, 80 k-points): from 21 s (3 steps) to 37 s (5 steps) on 16 vCPUs (AMD EPYC), summing to 4.3 min.", "r²SCAN single point with band energies, 3 runs (28 atoms, bands at 28 k-points): from 10 s to 12 s (both of those: 20 k-points) on 16 vCPUs (AMD EPYC), summing to 33 s.", "Together these used 78 vCPU-minutes."]}}